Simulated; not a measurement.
{"formula": "SnSe2", "space_group": "P6_3mc", "property": "surface energy and band edges", "of": {"face": "(0 0 0 1)", "terminations": ["Se, with Sn at 1.58 Å beneath it as cut", "Se, with Sn at 1.58 Å beneath it as cut"]}, "method": {"name": "r²SCAN+rVV10 on a slab, with HSE06 for the band edges that are marked so", "program": "dft", "known_error": "In our tests on ten faces, ionisation energies were on average 0.4 eV off in HSE06 and 0.8 in r²SCAN, and up to 1.1 and 1.7 too low (MgO), and seven faces' affinities 0.3 and 0.4 eV off on average, and up to 0.9 and 1.2; the surface energy is untested."}, "notes": ["Layers, chains or molecules can stay where the learned potential left them, with forces under the limit, so the outer atoms' moves are unsure.", "The cut breaks no bond between nearest neighbours.", "The slab's two sides end in the same planes, but their atoms may lie differently, so its energy and stress are their means, and any pair of numbers has one for each.", "The slab is bare and stoichiometric. A learned potential (PET-OMat) chose its cut and starting positions, from which r²SCAN+rVV10 relaxed it, with its middle held. A reconstruction may have been missed.", "The values leave out spin–orbit coupling."], "caution": "The crystal's structure or ground state is in some doubt; see the notes after the results.", "structure": {"cell": {"a": 3.825, "c": 12.457}, "sites": [["Sn", "2b", "1/3", "2/3", 0], ["Se", "2a", 0, 0, 0.1267], ["Se", "2b", "1/3", "2/3", 0.3735]], "relaxed_in": "r²SCAN+rVV10", "starting_structure": "a calculated one from the Alexandria database", "slab": {"atoms": 12, "thickness_A": 24.9, "surface_cell": {"a": 3.83, "b": 3.83, "gamma": 120.0}}}, "values": {"mean_surface_energy_J_per_m2": 0.15, "cleavage_energy_meV_per_A2": 18.3, "ionisation_energy_eV": [6.24, 6.3], "electron_affinity_eV": [5.51, 5.56], "ionisation_energy_hse06_eV": [6.43, 6.48], "electron_affinity_hse06_eV": [5.33, 5.38], "mean_tensile_surface_stress_averaged_over_directions_N_per_m": 0.1, "outer_atoms_move_out_from_slab_middle_A": [{"Se": 0.0}, {"Se": 0.0}]}, "measured": ["Measured on SnSe2 (P-3m1): electron affinity 5.18 eV (n-type)."], "ground_state": {"method": "r²SCAN+rVV10", "program": "dft", "energy_above_hull_meV_per_atom": 0, "magnetic_order": "none"}, "notes_on_the_results": {"notes": ["The remaining notes are on the crystal's structure and ground state.", "At its size, the gap in r²SCAN+rVV10 is typically 20 to 40% too narrow, by our tests, and can be under half the real one."]}, "run_times": {"this_property": ["The learned potential PET-OMat, first guess at the structure, which DFT may not use (6 atoms): 8 s on 4 vCPUs (Intel Xeon).", "The learned potential PET-OMat, screening and relaxations of candidate slabs (at most 128 atoms, 13 faces): 3.9 min on 16 vCPUs (AMD EPYC).", "r²SCAN+rVV10 single point, 5 runs: from 11 s (6 atoms, 192 k-points) to 26 s (12 atoms, 64 k-points, cell with vacuum) on 4 vCPUs (Intel Xeon), summing to 85 s.", "r²SCAN+rVV10 relaxation in a fixed cell (6 atoms, 36 k-points, cell with vacuum, 4 steps): 31 s on 4 vCPUs (Intel Xeon).", "r²SCAN+rVV10 relaxation in a fixed cell (12 atoms, 36 k-points, cell with vacuum, 2 steps): 8 s on 16 vCPUs (Intel Xeon).", "r²SCAN+rVV10 single point with band energies, 3 runs: from 10 s (6 atoms, 147 k-points, bands at 1 k-point) to 42 s (12 atoms, 64 k-points, bands at 16 k-points, cell with vacuum) on 4 vCPUs (Intel Xeon), summing to 63 s.", "HSE06 single point with band energies (6 atoms, 147 k-points, bands at 4 k-points): 31 s on 16 vCPUs (AMD EPYC).", "HSE06 single point (6 atoms, 25 k-points, cell with vacuum): 31 s on 16 vCPUs (Intel Xeon).", "Together these used 94 vCPU-minutes."]}}